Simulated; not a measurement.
{"step": "Al(CH3CH(CH2)CH3)2Br* → Al(CH3CH(CH2)CH3)Br* + CH3CH(CH2)CH3*", "abbreviations": {"CH3CH(CH2)CH3": "isobutyl, C4H9"}, "face": "γ-TiAl(110)", "about": "Part of a network of reactions for the thermal atomic layer deposition of TiAl on itself. The slab was cut from the crystal at rev-vdW-DF2's lattice (a = 2.808, c = 4.064 Å), and is 8.4 Å thick, with its lowest 57% of atoms held and Al outermost. Its indices are those of the usual four-atom cell, whose a is √2 times that one. In rev-vdW-DF2 it had the lowest surface energy, by only 1 to 3%, of 8 endings of 5 low-index faces that aren't polar, each in its smallest cell, at chemical potentials midway between those of the film's equilibria with its two neighbouring solids. In rev-vdW-DF2's tests of this slab with Cl, CO and an adatom, a finer k-mesh than the energies' moved an energy of adsorption by up to 0.02 eV (1.3%), a wider cell (where the site was the same) by 0.02 eV (1.4%), and more held layers by 0.09 eV (6.0%), where the percentages are of those energies' mean size. The film is taken to be this form of the crystal, though it may grow in another, or be amorphous. The clean slab has no moment in rev-vdW-DF2, but r²SCAN+rVV10 has a magnetic state that is 5 meV an atom lower, which isn't used.", "method": "Plane-wave PAW DFT in our DFT code. rev-vdW-DF2 made the structures and vibrations, from starts that learned potentials proposed, and r²SCAN+rVV10, optB88-vdW and RPBE are single points on those structures. optB88-vdW is close kin to rev-vdW-DF2, so their agreement shows little, and RPBE has no dispersion, so it binds large fragments too weakly. A star marks what is adsorbed. Each fragment is alone in its cell on a clean face, where a film that grows is crowded and rough. Energies are electronic, with no zero-point energy unless they say so. The slab is Al64Ti48, with its lowest 64 atoms held, in a cell of 1.83 nm² by 27.5 Å, with a dipole correction. Its k-mesh is 2×2 shifted for structures and 2×2 shifted for energies, which are extrapolated from a Gaussian smearing of 0.2 eV. Each energy had a search for lower electronic states. rev-vdW-DF2's also tested for a magnet, and the other methods have spin only where it found one. Wavenumbers are with the slab held still, so by the reduced mass the stretch of a bond to one of its atoms is too low, by up to about half where that atom is much the lighter. Reactants and products are each at their lowest found, and apart, from runs that aren't among those timed here. Free molecules and solids were relaxed in rev-vdW-DF2 too, in cells and meshes of their own, and each method has one cutoff for them and the slab. Atoms count as bonded within 1.22 times the sum of their covalent radii plus 0.1 Å, and hollows of different stacking aren't told apart.", "search": "The learned potential PET-MAD began 18 scans and 40 guesses with the bonds half made, and refined the lowest, which it also tried at 24 other places. Another learned potential climbed from 32 copies of the lowest tops. DFT tried 3 of the lowest paths, and a lower one may exist. Moves between sites and conformers are taken to be faster than the step. One calculator jumped between all these structures, which is the likely cause of any warning on its trajectory's energy.", "known_errors": ["Against 15 barriers of small molecules on Ru, Rh, Ir and NiAl, derived from measurements (three are those of functionals that match molecular beams, one of them RPBE), the mean absolute error was 0.41 eV (46% of the mean size) in rev-vdW-DF2, 0.50 (55%) in r²SCAN+rVV10, 0.35 (39%) in optB88-vdW and 0.16 (18%) in RPBE. On average rev-vdW-DF2 put the 7 from the gas 0.56 eV (77%) too low, the 5 splittings on the surface 0.29 eV (31%) too low and the 3 recombinations 0.28 eV (22%) too high. In rev-vdW-DF2, 29 differences between them of over 0.2 eV (0.87 on average) were 58% off, and 86% had the right sign. So rev-vdW-DF2 missed our pass mark (0.2 eV and 25%, with differences under 50% off and 85% right in sign). RPBE met it. Trends between faces are barely tested. No measured case had a halogen, a precursor or a large ligand, or was on Mo or a silicide.", "In all 26 whole reactions that were checked against tabulated enthalpies (of metal halides, carbonyls and RuO₄), all four methods put the way from the gaseous precursor to the film too far uphill, by a mean 1.6 to 1.9 eV a molecule (47% to 57% of the mean size). Their spread doesn't show this error, and how it's shared among the steps is unknown.", "A random 162 steps were searched again on PET-MAD alone, about three times as hard and from another seed. In rev-vdW-DF2 its top was over 0.1 eV lower (about 14% of a typical barrier) in 24, and that much higher in 11. Only 10 of the lower ones were converged saddles that lead to the products, and those were at most 0.5 eV lower.", "As a test of the program alone, VASP made r²SCAN+rVV10 single points on the same structures for 1099 steps of smaller fragments without spin. Its barriers differed from our DFT code's by a mean 0.004 eV (0.6% of their mean size), and by at most 0.03."], "outcome": "The top is a saddle that was converged on DFT's forces, with a negative curvature along its mode. DFT relaxations from its two sides gave the structures before and after it. Those could stop at 0.05 eV/Å, so either may be a shelf and no true minimum.", "top_above_the_reactants_eV": {"rev-vdW-DF2": 0.09, "r²SCAN+rVV10": 0.11, "optB88-vdW": 0.08, "RPBE": 0.04, "range": "0.07 eV, of values near zero (0.03 eV without RPBE)"}, "top_above_the_free_molecule_eV": {"rev-vdW-DF2": -1.46, "r²SCAN+rVV10": -1.57, "optB88-vdW": -1.5, "RPBE": -0.07, "range": "1.50 eV, 130% of their mean size (0.11 eV without RPBE)", "signs": "agree"}, "reaction_energy_eV": {"rev-vdW-DF2": -0.12, "r²SCAN+rVV10": -0.04, "optB88-vdW": -0.12, "RPBE": -0.4, "range": "0.36 eV, 212% of their mean size (0.08 eV without RPBE)", "signs": "agree"}, "rates": {"about": "By transition-state theory, at kT/h over the highest in free energy of the top and the two sides, with no tunnelling, diffusion or count of equivalent paths. Where two fragments meet, a constant is per site, and is to be multiplied by both coverages. The adsorbate's atoms vibrate harmonically on a rigid slab, with imaginary modes and those under 50 cm⁻¹ raised to that, which understates the entropy of what is loosely bound.", "°C": [200, 300, 400], "forward": {"rev-vdW-DF2_zero_point_change_to_the_top_eV": -0.02, "rev-vdW-DF2_prefactor_over_the_top_at_300_°C_per_s": "7.7e+12", "log10_rate_constant_per_s": {"rev-vdW-DF2": [12.1, 12.3, 12.4], "r²SCAN+rVV10": [11.9, 12.1, 12.2], "optB88-vdW": [12.2, 12.3, 12.4], "RPBE": [12.6, 12.7, 12.7], "range": [0.7, 0.6, 0.5], "range_without_RPBE": [0.3, 0.2, 0.2]}}, "backward": {"rev-vdW-DF2_zero_point_change_to_the_top_eV": 0.01, "rev-vdW-DF2_prefactor_over_the_top_at_300_°C_per_s": "7.7e+11", "log10_rate_constant_per_s": {"rev-vdW-DF2": [9.7, 10.1, 10.3], "r²SCAN+rVV10": [10.2, 10.5, 10.7], "optB88-vdW": [9.6, 10.0, 10.3], "RPBE": [7.1, 8.0, 8.5], "range": [3.1, 2.5, 2.2], "range_without_RPBE": [0.6, 0.5, 0.4]}}, "from_the_gas": {"about": "Of an ideal gas that is trapped at every collision, and then either leaves or takes this step, on 15 sites a nm².", "collisions_per_site_and_s_at_10_Pa": [5400.0, 4900.0, 4600.0], "log10_chance_per_collision": {"rev-vdW-DF2": [0.0, 0.0, 0.0], "r²SCAN+rVV10": [0.0, 0.0, 0.0], "optB88-vdW": [0.0, 0.0, 0.0], "RPBE": [-5.8, -5.8, -5.8], "range": [5.8, 5.8, 5.8], "range_without_RPBE": [0.0, 0.0, 0.0]}}}, "in_rev-vdW-DF2": {"apart": {"Al(CH3CH(CH2)CH3)2Br*": "Al to 3 Al and 1 Ti; Br to 1 Al; C to 1 Al", "Al(CH3CH(CH2)CH3)Br*": "Al to 4 Al and 1 Ti; Br to 1 Al", "CH3CH(CH2)CH3*": "C to 1 Al"}, "along_the_path": {"before": {"eV_against_the_top_on_the_structures_mesh": -0.04, "parting_Al1–C3_Å": 2.21, "bonded": "Al to 3 Al and 1 Ti; Br to 1 Al; C to 1 Al"}, "top": {"eV_against_the_top_on_the_structures_mesh": 0.0, "parting_Al1–C3_Å": 2.56, "bonded": "Al to 4 Al and 1 Ti; Br to 1 Al; C to 1 Al"}, "after": {"eV_against_the_top_on_the_structures_mesh": -0.11, "parting_Al1–C3_Å": 3.42, "bonded": "Al to 4 Al and 1 Ti; Br to 1 Al; C to 1 Al"}}, "at_the_top": {"bonds_to_the_slab_Å": {"Al1–Al(s)": [2.66, 2.94, 2.96, 3.11], "Al1–Ti(s)": [2.75], "Br2–Al(s)": [2.52], "C3–Al(s)": [2.13]}, "own_bonds_Å": {"Al1–Br2": 2.65, "C3–C6": 1.54, "C6–C8": 1.53, "C6–C12": 1.53, "Al1–C16": 2.0, "C16–C19": 1.54, "C19–C21": 1.53, "C19–C25": 1.53}, "bader_charge_e": -1.2, "bader_charges_e": {"Al1": 1.13, "Br2": -0.81, "C3": -0.76, "C6": 0.09, "C8": 0.01, "C12": 0.02, "C16": -0.64, "C19": 0.08, "C21": 0.03, "C25": 0.01}, "work_function_eV": {"clean": 4.27, "with_it": 4.27}, "d_band_centre_of_the_bonded_atoms_when_clean_eV": 1.13, "largest_move_of_a_slab_atom_Å": 0.3, "wavenumbers_cm-1": "88i 30 41 50 50 62 72 80 87 108 112 123 144 168 195 219 238 246 250 281 286 357 367 370 394 429 492 579 605 629 802 809 890 903 921 939 942 943 980 1017 1041 1048 1121 1145 1151 1159 1173 1189 1274 1281 1299 1312 1338 1340 1359 1361 1371 1390 1430 1431 1434 1435 1444 1446 1451 1456 2672 2830 2888 2895 2909 2920 2927 2928 2932 2950 2959 2977 2979 2984 2990 2991 2999 3020", "structure_Å": "Al1 0.00 0.00 1.53; Br2 -0.19 2.41 2.61; C3 -2.14 -1.11 2.40; H4 -1.39 -1.85 2.72; H5 -3.02 -1.75 2.18; C6 -2.53 -0.21 3.59; H7 -1.66 0.39 3.90; C8 -3.66 0.76 3.25; H9 -4.56 0.22 2.90; H10 -3.35 1.47 2.45; H11 -3.95 1.36 4.12; C12 -2.93 -1.09 4.79; H13 -3.17 -0.47 5.67; H14 -3.81 -1.70 4.55; H15 -2.11 -1.77 5.07; C16 1.01 -0.81 3.06; H17 1.06 -1.90 2.84; H18 0.40 -0.71 3.98; C19 2.43 -0.26 3.29; H20 2.73 0.39 2.42; C21 2.51 0.63 4.53; H22 2.29 0.04 5.44; H23 1.78 1.46 4.49; H24 3.51 1.07 4.65; C25 3.47 -1.38 3.36; H26 3.26 -2.04 4.22; H27 4.49 -0.98 3.49; H28 3.45 -2.00 2.45; Ti(s) 0.20 0.03 -1.21; Al(s) -2.20 -0.83 0.29; Al(s) 0.29 2.57 0.13; Al(s) 0.14 -2.49 -0.05; Al(s) 2.56 0.88 -0.01"}}, "notes": ["Whatever has over nine atoms other than H is in a wider cell than the rest. Each energy is taken against its own cell's clean slab.", "No barrier was sought between the gas and its adsorbed state."], "run_times": ["a search for a fragment's poses with the learned potential PET-MAD (140 atoms): 2,194 s on 16 vCPUs (Intel Xeon).", "a search for a step's saddles with the learned potential PET-MAD (140 atoms): 1,548 s on 16 vCPUs (AMD EPYC).", "rev-vdW-DF2 search for a saddle and its ends in our DFT code, with the learned potential PET-MAD choosing the steps, 2 runs (140 atoms): 207 to 1,466 s each on 16 vCPUs (AMD EPYC).", "rev-vdW-DF2 relaxation of a slab in our DFT code (112 atoms): 58 s on 16 vCPUs (AMD EPYC).", "rev-vdW-DF2 single point on a slab in our DFT code, with a search for lower electronic states, 3 runs (112 to 140 atoms): 32 to 1,143 s each on 16 vCPUs (AMD EPYC, Intel Xeon).", "r²SCAN+rVV10 single point on a slab in our DFT code, with a search for lower electronic states, 2 runs (112 to 140 atoms): 96 to 450 s each on 16 vCPUs (AMD EPYC, Intel Xeon).", "optB88-vdW single point on a slab in our DFT code, with a search for lower electronic states, 2 runs (112 to 140 atoms): 53 to 70 s each on 16 vCPUs (AMD EPYC).", "RPBE single point on a slab in our DFT code, with a search for lower electronic states, 2 runs (112 to 140 atoms): 35 to 45 s each on 16 vCPUs (AMD EPYC).", "searches for saddles and their ends with a learned potential, and not DFT (140 atoms): 29 s on one shared H100.", "rev-vdW-DF2 force constants of an adsorbate by finite differences in our DFT code, 5 runs (140 atoms): 943 to 5,030 s each on 16 vCPUs (AMD EPYC, Intel Xeon)."]}